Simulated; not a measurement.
{"molecule": "TiI2", "what": "How titanium diiodide ionises, takes up an electron and breaks into ions, in the gas", "formula": "I2Ti", "about": "Each species is calculated as one molecule in vacuum, in its lowest form found. Molecules are chosen to fill series, and some have never been made.", "series": ["The ions of MI2, in the gas", "The ions of TiX2, in the gas", "The ions of TiCl₂₋ₙIₙ, in the gas", "The ions of TiIₙ, in the gas", "Ions by the loss of I from MI2, in the gas", "Ions by the loss of X from TiX2, in the gas", "Ions by the loss of I from TiIₙ, in the gas"], "method": {"program": "PySCF 2.15.1, with density fitting. Our own code converges most of its orbitals, by direct minimisation, moves the atoms, and does some of its sums in a faster order.", "structures": "Relaxed in ωB97X-D3(BJ) and def2-TZVP (def2-SVP on C and H past 12 atoms), with core potentials beyond Kr, and with diffuse s and p functions for an anion. Differences of its forces gave the harmonic vibrations. Hirshfeld's charges and spins rest on spherical, spin-restricted Hartree–Fock atoms in their ground configurations, with fractional fillings.", "search": "A neutral's shapes, conformers and spins were searched with the learned potential OrbMol-v2, and then with DFT. Each ion was relaxed in its likely spins, first in def2-SVP, from the neutral's structure, from forms that the potential proposed and, with up to 8 atoms, from stretched and bent ones. It's the lowest form that any start reached, even if its bonds changed. Other isomers weren't searched for, and may lie lower.", "energies": "Differences of single points on those structures, with all electrons and scalar relativity (X2C), in x2c-TZVPPall with diffuse s, p and d functions (on H, x2c-TZVPall with a diffuse s). Each electronic state is the lowest found in ωB97X-D3(BJ), and the other methods start from it. Open shells are unrestricted, and so is a singlet where that was found to lower it. The main method is ωB97M-V, whose VV10 term is added after convergence, and B2GP-PLYP is a double hybrid. Each species has the spin that is lowest in ωB97M-V, unless all three other functionals put another lower. PBE0, and r²SCAN more so, tend to spread a hole or an extra electron too widely, which makes such ions too stable. An anion counts only if it holds its electron, in ωB97M-V and at its own structure, since the energy of one that doesn't depends on the basis.", "CCSD(T)": "On BHandHLYP's determinant of the same state, in x2c-QZVPPall with diffuse s to f functions (on H, x2c-TZVPPall with diffuse s and p). The empty orbitals are cut to the natural ones with fillings over about 10⁻⁴, and MP2 adds the rest. The valence is correlated, with the outer core of groups 1 to 12 and the filled d shell of groups 13 and 14. It isn't extrapolated to a complete basis.", "shared_terms": "Every method's value includes the same spin–orbit shift, from two-component X2C with Boettger's screening, in a split-valence basis, with 30% exact and 70% non-collinear Slater exchange, whose spin part is scaled where a transition metal's spin would otherwise change. In tests that scaling itself lowered a state by up to 0.14 eV (2% of an ionisation energy), and which states had it isn't recorded. The shift can also miss much of a degenerate level's lowering, which matters most in small radicals of heavy metals. Adiabatic values and thresholds are for 0 K, with the same unscaled zero-point energies. Vertical ones have none. An affinity is positive where the anion lies below the neutral.", "neutrals_whose_search_was_refined_in_PBE0-D3(BJ)_in_dft": ["TiI2", "TiI"]}, "checks_against_measurements": ["On 24 measured vertical ionisation energies of transition metals' compounds (d⁰ and d¹⁰ halides and oxides, metallocenes and two carbonyls), ωB97M-V is off by a mean of 0.22 eV (2.3%), which passes the limit of 5% that was set beforehand, as do its trends. Its mean signed error is -0.7%, and its largest is 0.64 eV. Its differences between related molecules are 32% off, and 27 of the 30 that are clearly not zero have the right sign. The other methods' mean errors are PBE0-D3(BJ) 3.5% on 24, r²SCAN-D4 4.2% on 24, B2GP-PLYP-D3(BJ) 4.2% on 24, CCSD(T) 1.6% on 16.", "On 23 measured adiabatic ionisation energies of transition metals' compounds (small oxides, carbonyls, Cp compounds and three monofluorides), ωB97M-V is off by a mean of 0.22 eV (2.9%), which passes the limit of 5% that was set beforehand, as do its trends. It had no case like this one, so this counts as unchecked.", "On 36 measured adiabatic electron affinities of transition metals' compounds (mostly oxides and carbonyls, with only two halides), ωB97M-V is off by a mean of 0.20 eV (9.8%), which passes the limit of 12% that was set beforehand, as do its trends. It had no case like this one, so this counts as unchecked.", "On 14 measured vertical detachment energies (two thirds of them of metal halides' closed-shell anions), ωB97M-V is off by a mean of 0.13 eV (2.7%), but that is too few to judge. It gave no value for 1 more. Its mean signed error is -2.0%, and its largest is 0.22 eV. Its differences between related molecules are 17% off, and 5 of the 5 that are clearly not zero have the right sign. The other methods' mean errors are PBE0-D3(BJ) 11.1% on 14, r²SCAN-D4 15.0% on 14, B2GP-PLYP-D3(BJ) 5.4% on 14, CCSD(T) 1.2% on 14.", "On 16 measured thresholds of dissociative ionisation (of halomethanes, three hydrides and three carbonyls), ωB97M-V is off by a mean of 0.25 eV (2.1%), which passes the limit of 3% that was set beforehand, as do its trends. It had no case like this one, so this counts as unchecked.", "Vertical affinities and the other thresholds have no check of their own."], "check_of_the_search": "120 of these molecules, of up to 25 atoms, were drawn at random and calculated again from other starts, with twice the search. Of 63 main-group ones, 59 kept their ionisation energies and adiabatic affinity within 0.05 eV (about 0.5% of an ionisation energy), and in 1 a value changed by over 0.2 eV or only one search found the ion. Of 57 with a transition metal, 54 kept their ionisation energies and adiabatic affinity within 0.05 eV (about 0.5% of an ionisation energy), and in none a value changed by over 0.2 eV or only one search found the ion.", "check_in_a_second_code": "Psi4 1.11 repeated ωB97M-V's single points for 56 small molecules drawn at random, from its own first guess and with no search for the electronic state. Of 99 adiabatic ionisation energies and affinities, 88 agree within 0.02 eV (about 0.2% of an ionisation energy, or 1% of an affinity), and 9 differ by over 0.1 eV. In 8 of those Psi4's total energies are the higher, as they would be if it stopped in a higher state. The median difference is 0.3 meV. ", "doubts": ["ωB97X-D3(BJ)'s bonds from iodine to heavy atoms are often 1 to 2% shorter than PBE0-D3(BJ)'s, and probably too short and stiff. We estimate that this lowers every method's vertical affinity and detachment energy by about 0.05 eV for each iodine, and by up to 0.3 eV (10 to 17%) in SnI4.", "Some of these results are doubtful; see the notes after them."], "ionisation": {"vertical_ionisation_energy": {"eV": {"ωB97M-V": 8.3, "PBE0-D3(BJ)": 8.06, "r²SCAN-D4": 7.89, "B2GP-PLYP-D3(BJ)": 8.0, "CCSD(T)": 8.07}, "agreement": "They agree on its sign, and span 0.41 eV (5% of ωB97M-V's).", "of_which_eV": {"spin–orbit": -0.04}}, "adiabatic_ionisation_energy": {"eV": {"ωB97M-V": 8.05, "PBE0-D3(BJ)": 7.82, "r²SCAN-D4": 7.63, "B2GP-PLYP-D3(BJ)": 7.74, "CCSD(T)": 7.79}, "agreement": "They agree on its sign, and span 0.42 eV (5% of ωB97M-V's).", "of_which_eV": {"zero-point": 0.01, "spin–orbit": -0.04}}, "the_ion's_relaxation_from_the_neutral's_structure_in_ωB97M-V_eV": -0.26, "the_orbital_that_is_emptied_in_ωB97M-V": {"percent_on": {"Ti 3d": 66, "Ti 4s": 26, "I 5p": 5}, "rms_radius_Å": 1.4, "without_that_electron_it_is_a": "doublet"}}, "attachment": {"vertical_electron_affinity": {"eV": {"ωB97M-V": 1.46, "PBE0-D3(BJ)": 1.53, "r²SCAN-D4": 1.58, "B2GP-PLYP-D3(BJ)": 1.38, "CCSD(T)": 1.34}, "agreement": "They agree on its sign, and span 0.24 eV (16% of ωB97M-V's).", "of_which_eV": {"spin–orbit": -0.01}}, "adiabatic_electron_affinity": {"eV": {"ωB97M-V": 1.67, "PBE0-D3(BJ)": 1.71, "r²SCAN-D4": 1.77, "B2GP-PLYP-D3(BJ)": 1.57, "CCSD(T)": 1.53}, "agreement": "They agree on its sign, and span 0.24 eV (14% of ωB97M-V's).", "of_which_eV": {"zero-point": 0.01, "spin–orbit": -0.01}}, "anion's_vertical_detachment_energy": {"eV": {"ωB97M-V": 1.75, "PBE0-D3(BJ)": 1.82, "r²SCAN-D4": 1.88, "B2GP-PLYP-D3(BJ)": 1.66, "CCSD(T)": 1.63}, "agreement": "They agree on its sign, and span 0.25 eV (14% of ωB97M-V's).", "of_which_eV": {"spin–orbit": -0.02}}, "the_ion's_relaxation_from_the_neutral's_structure_in_ωB97M-V_eV": -0.21, "the_extra_electron's_orbital_in_the_relaxed_anion_in_ωB97M-V": {"percent_on": {"Ti 3d": 93}, "rms_radius_Å": 1.2, "without_that_electron_it_is_a": "triplet"}}, "breaking": {"a_threshold_is": "The least energy that an electron has to bring, for two parts at rest in their lowest forms. An ion can appear later than that, since no barrier or rate of breaking is calculated, and attachment happens only at the molecule's resonances, which aren't calculated either. A negative threshold means that the step gives out energy. To break a bond into neutrals or an ion pair, an electron usually has to excite the molecule first, which can take several eV more than the energy given. Only the breaks that are listed were calculated, and another, such as one within a ligand or the loss of H2 or HX, may need less.", "breaks": [{"parts": [{"species": "TiI", "name": "titanium monoiodide", "spins": {"TiI": "quartet", "TiI⁺": "triplet", "TiI⁻": "triplet"}, "in_ωB97M-V_eV": {"adiabatic ionisation energy": 6.82, "adiabatic electron affinity": 1.31}}, {"species": "I", "name": "iodine atom", "spins": {"I": "doublet", "I⁺": "triplet", "I⁻": "singlet"}, "in_ωB97M-V_eV": {"adiabatic ionisation energy": 10.32, "adiabatic electron affinity": 2.92}}], "thresholds": [{"bond dissociation energy at 0 K": "TiI2 → TiI + I", "eV": {"ωB97M-V": 3.52, "PBE0-D3(BJ)": 3.58, "r²SCAN-D4": 3.57, "B2GP-PLYP-D3(BJ)": 3.71, "CCSD(T)": 3.71}, "agreement": "They agree on its sign, and span 0.19 eV (5% of ωB97M-V's).", "of_which_eV": {"zero-point": -0.02, "spin–orbit": -0.29}}, {"dissociative ionisation": "e⁻ + TiI2 → TiI⁺ + I + 2 e⁻", "eV": {"ωB97M-V": 10.34, "PBE0-D3(BJ)": 10.44, "r²SCAN-D4": 10.46, "B2GP-PLYP-D3(BJ)": 10.46, "CCSD(T)": 10.46}, "agreement": "They agree on its sign, and span 0.12 eV (1% of ωB97M-V's).", "of_which_eV": {"zero-point": -0.01, "spin–orbit": -0.31}, "dissociation_energy_of_TiI2⁺_into_these_in_ωB97M-V_eV": 2.29}, {"dissociative ionisation": "e⁻ + TiI2 → TiI + I⁺ + 2 e⁻", "eV": {"ωB97M-V": 13.84, "PBE0-D3(BJ)": 13.94, "r²SCAN-D4": 13.95, "B2GP-PLYP-D3(BJ)": 13.98, "CCSD(T)": 13.97}, "agreement": "They agree on its sign, and span 0.14 eV (1% of ωB97M-V's).", "of_which_eV": {"zero-point": -0.02, "spin–orbit": -0.5}, "dissociation_energy_of_TiI2⁺_into_these_in_ωB97M-V_eV": 5.79}, {"dissociative attachment": "e⁻ + TiI2 → TiI⁻ + I", "eV": {"ωB97M-V": 2.21, "PBE0-D3(BJ)": 2.47, "r²SCAN-D4": 2.56, "B2GP-PLYP-D3(BJ)": 2.43, "CCSD(T)": 2.26}, "agreement": "They agree on its sign, and span 0.35 eV (16% of ωB97M-V's).", "of_which_eV": {"zero-point": -0.02, "spin–orbit": -0.28}, "dissociation_energy_of_TiI2⁻_into_these_in_ωB97M-V_eV": 3.88}, {"dissociative attachment": "e⁻ + TiI2 → TiI + I⁻", "eV": {"ωB97M-V": 0.59, "PBE0-D3(BJ)": 0.61, "r²SCAN-D4": 0.56, "B2GP-PLYP-D3(BJ)": 0.8, "CCSD(T)": 0.77}, "agreement": "They agree on its sign, and span 0.24 eV (41% of ωB97M-V's).", "of_which_eV": {"zero-point": -0.02, "spin–orbit": 0.02}, "dissociation_energy_of_TiI2⁻_into_these_in_ωB97M-V_eV": 2.27}, {"ion pair": "e⁻ + TiI2 → TiI⁺ + I⁻ + e⁻", "eV": {"ωB97M-V": 7.42, "PBE0-D3(BJ)": 7.47, "r²SCAN-D4": 7.46, "B2GP-PLYP-D3(BJ)": 7.55, "CCSD(T)": 7.52}, "agreement": "They agree on its sign, and span 0.13 eV (2% of ωB97M-V's).", "of_which_eV": {"zero-point": -0.01, "spin–orbit": 0.0}}]}], "notes": ["In ωB97M-V the lowest dissociative ionisation here is e⁻ + TiI2 → TiI⁺ + I + 2 e⁻, at 10.34 eV. It's the lowest in the other methods too.", "In ωB97M-V the lowest dissociative attachment here is e⁻ + TiI2 → TiI + I⁻, at 0.59 eV. It's the lowest in the other methods too."]}, "structures": [{"species": "TiI2", "spin": "triplet", "⟨S²⟩_in_ωB97M-V": 2.01, "spins_relaxed": ["singlet", "triplet"], "electronic_energies_of_other_low_spins_over_this_one_eV": {"singlet": {"ωB97M-V": 0.37, "PBE0-D3(BJ)": 0.42, "r²SCAN-D4": 0.48, "B2GP-PLYP-D3(BJ)": 0.45, "note": "This is a mixture of spins (⟨S²⟩ is 1.00 in ωB97M-V), so the pure singlet's gap may differ much. It's probably about twice as large."}}, "in_ωB97X-D3(BJ)": {"parts": [{"part": "Ti", "count": 1, "Hirshfeld_charge_e": 0.39, "Hirshfeld_spin": 1.97}, {"part": "I", "count": 2, "distances_Å": {"Ti–I": 2.582}, "Hirshfeld_charge_e": -0.19, "Hirshfeld_spin": 0.01}], "angles_degrees": {"I–Ti–I": [180]}, "zero_point_energy_eV": 0.035, "harmonic_wavenumbers_cm⁻¹": "26 29 152 360", "atoms_Å": "Ti 0.000 0.000 0.000; I -2.163 0.413 1.348; I 2.163 -0.413 -1.347"}}, {"species": "TiI2⁺", "spin": "doublet", "⟨S²⟩_in_ωB97M-V": 0.77, "spins_relaxed": ["doublet", "quartet"], "starts_relaxed": {"by the learned potential": 32, "by DFT": 8}, "in_ωB97X-D3(BJ)": {"parts": [{"part": "Ti", "count": 1, "Hirshfeld_charge_e": 0.73, "Hirshfeld_spin": 1.09}, {"part": "I", "count": 2, "distances_Å": {"Ti–I": 2.45}, "Hirshfeld_charge_e": 0.13, "Hirshfeld_spin": -0.05}], "angles_degrees": {"I–Ti–I": [118]}, "zero_point_energy_eV": 0.047, "harmonic_wavenumbers_cm⁻¹": "48 307 399", "atoms_Å": "Ti 0.000 0.000 0.000; I -1.074 0.570 2.127; I 2.448 -0.087 -0.055"}}, {"species": "TiI2⁻", "spin": "quartet", "⟨S²⟩_in_ωB97M-V": 3.75, "spins_relaxed": ["doublet", "quartet"], "electronic_energies_of_other_low_spins_over_this_one_eV": {"doublet": {"ωB97M-V": 0.09, "PBE0-D3(BJ)": 0.39, "r²SCAN-D4": 0.43, "B2GP-PLYP-D3(BJ)": 0.29}}, "starts_relaxed": {"by the learned potential": 32, "by DFT": 12}, "in_ωB97X-D3(BJ)": {"parts": [{"part": "Ti", "count": 1, "Hirshfeld_charge_e": -0.11, "Hirshfeld_spin": 2.84}, {"part": "I", "count": 2, "distances_Å": {"Ti–I": 2.715}, "Hirshfeld_charge_e": -0.44, "Hirshfeld_spin": 0.08}], "angles_degrees": {"I–Ti–I": [180]}, "zero_point_energy_eV": 0.029, "harmonic_wavenumbers_cm⁻¹": "34 39 119 279", "atoms_Å": "Ti 0.000 0.000 0.000; I 1.312 0.956 2.177; I -1.312 -0.954 -2.177"}}], "notes_on_the_results": {"doubts": ["The spin–orbit shift, which is only rough for a transition metal's ions, is 0.50 eV for e⁻ + TiI2 → TiI + I⁺ + 2 e⁻ (and over 0.3 eV for 1 more threshold).", "The doublet of TiI2⁻ lies too close to its quartet to be sure of its spin."]}, "run_times": ["ωB97X-D3(BJ) relaxations of a neutral species, with its vibrations, and its single points in four functionals and with spin–orbit coupling, and its ions at that structure, its Hartree–Fock orbitals and its dipole in small fields, in PySCF, 3 runs (1 to 3 atoms): 43 to 973 s each on 4 vCPUs (AMD EPYC).", "CCSD(T) in a quadruple-zeta basis, in PySCF, 3 runs (3 atoms): 310 to 982 s each on 8 vCPUs (AMD EPYC, Intel Xeon).", "search over the ions' shapes, conformers and spins, with the learned potential OrbMol-v2 (3 atoms): 23 s on 4 vCPUs (AMD EPYC).", "ωB97X-D3(BJ) relaxations of a cation, with its vibrations, and its single points in four functionals and with spin–orbit coupling, in PySCF, 3 runs (1 to 3 atoms): 61 to 434 s each on 4 vCPUs (AMD EPYC, Intel Xeon).", "ωB97X-D3(BJ) relaxations of an anion, with its vibrations, and its single points in four functionals and with spin–orbit coupling, in PySCF, 3 runs (1 to 3 atoms): 39 to 696 s each on 4 vCPUs (AMD EPYC, Intel Xeon).", "CCSD(T) in a quadruple-zeta basis, in PySCF, 6 runs (1 to 2 atoms): 11 to 254 s each on 4 vCPUs (AMD EPYC)."]}